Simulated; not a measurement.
{"material": "Os(0001) on Sr-ended SrHfO₃(101) (orthorhombic perovskite structure)", "family": "metal films on oxides and halides", "design": {"metal": "Os(0001)", "substrate": "SrHfO3(101):Sr"}, "interface": "Os(0001) on Sr-ended SrHfO₃(101) (orthorhombic perovskite structure)", "metal_structure": "hcp", "model": "A clean film on a clean face, at 0 K. It is strained to a common cell with at least six of its atoms to a layer, and never to a smaller one or a multiple of that, even where the two lattices match, so it usually meets the face at many different sites. The work of adhesion is the work to part them, or twice the metal's surface energy if that is less. The contact angle follows from it by the Young–Dupré equation.", "method": "r²SCAN+rVV10 with PAW at 450 eV, in the DFT code. The learned potential PET-MAD searched for the face's reconstruction and the film's placing, and DFT relaxed the lowest that it found, with the ceramic's lower half held and the film's outer layers rigid. There is no dipole correction. Each material's crystal and surface energy, and an insulator's band edges, were calculated once beforehand, and aren't among this design's timed runs.", "check_against_measurements": {"summary": "The work of adhesion was compared with published wetting, mostly read at second hand (Harding 1970, Ogino 1973, Li 1992, Gladkikh 2015, and others). Nearly all is of liquid drops, whose works were divided by 0.78, the median ratio of the liquids' measured tensions to the calculated surface energies. On 46 pairs, changes were 0.73 J/m² off, against 0.84 for predicting none, but changes of substrate alone were no better than predicting none, and Fe, Co and Ni on silica came out about 1 J/m² too low. So the least change is supported only for a change of metal. A single contact angle, fitted to all pairs, does better, at 0.60. Pairs that reacted in the laboratory were left out, though some are allowed here, such as Ti on MgO. The angle was not scored, and the height and the barrier are unchecked. Three pairs that were found later, on Y₂O₃ and BaTiO₃, were missed by 0.4 to 0.6 J/m², and leave those figures nearly as they are. Only 16 of the listed crystals were compared, so the rest are unchecked, as are films of Sb, Bi and compounds.", "properties": {"work of adhesion": {"bar": "missed, with an error in a change of 0.73 J/m² where at most 0.45 was allowed, and 73% of signs right where 80% were needed", "least_change_taken_as_resolved": "0.8 J/m²"}}, "failed": {"a work of adhesion's change between two substrates": "an error in a change of 0.68 J/m², against a bar of 0.45 and 0.60 for predicting no change"}}, "warnings": ["This face's ending names its highest atoms, or an ionic crystal's highest cation, which needn't make up its whole outer plane."], "work_of_adhesion_J_per_m2": 0.96, "work_to_part_J_per_m2": 0.96, "work_to_part_before_sides_relax_J_per_m2": 1.94, "work_to_part_by_PET_MAD_J_per_m2": 0.64, "given_back_as_sides_relax_J_per_m2": {"film": 0.55, "ceramic": 0.42}, "contact_angle_degrees": 137, "metal_surface_energy_J_per_m2": 3.64, "ceramic_surface_energy_mean_of_both_faces_J_per_m2": 1.5, "first_layer_above_highest_ceramic_atom_angstrom": 2.67, "first_layer_to_nearest_ceramic_atom": {"Os–O": {"least_angstrom": 1.86, "mean_angstrom": 3.37, "film_atoms": 21, "film_atoms_near_the_least": 2, "near_means_within_angstrom": 0.35}, "Os–Hf": {"least_angstrom": 4.19, "mean_angstrom": 5.27, "film_atoms": 21, "film_atoms_near_the_least": 2, "near_means_within_angstrom": 0.35}, "Os–Sr": {"least_angstrom": 3.14, "mean_angstrom": 3.53, "film_atoms": 21, "film_atoms_near_the_least": 10, "near_means_within_angstrom": 0.35}}, "in_the_top_angstrom_of_a_cell_of_the_bare_face": "4 O and 4 Sr", "area_angstrom2": 132.8, "film_principal_strains": [0.0317, -0.0507], "angle_as_laid_between_film_shortest_in_plane_bond_and_face_shortest_repeat_degrees": 0.0, "k_mesh": [3, 2, 1], "electron_barrier_with_HSE06_edges_eV": 3.35, "ceramic_HSE06_gap_on_its_mesh_eV": 5.88, "barrier_range_over_the_middle_atoms_eV": 0.83, "barrier_definition": "The bulk's HSE06 conduction edge, lined up on the electrostatic potential at the slab's middle atoms, less the slab's r²SCAN+rVV10 Fermi level. The range is the span of those atoms' line-ups. That span is between single sites of a thin, relaxed slab, and isn't the mean's error. In 173 test designs the innermost atoms alone moved the mean by at most about 0.25 eV.", "bulk_HSE06_and_r2SCAN_edges_seconds_on_16_CPUs": 79, "crystals": ["SrHfO₃ is indexed in Pnma, with a = 5.781 Å, b = 8.139 Å, c = 5.754 Å, as DFT relaxed it. It started from the Materials Project's entry mp-3378, which PET-MAD relaxed first."], "structure_relaxed_by_PET_MAD": {"cell_angstrom": [[0.0, 8.139, 0.0], [-16.313, 0.0, 0.0], [0.0, 0.0, 31.102]], "elements": ["O", "O", "O", "O", "O", "O", "O", "O", "Hf", "Hf", "Hf", "Hf", "Hf", "Hf", "Hf", "Hf", "O", "O", "O", "O", "O", "O", "O", "O", "Sr", "Sr", "Sr", "Sr", "O", "O", "O", "O", "O", "O", "O", "O", "Sr", "Sr", "Sr", "Sr", "O", "O", "O", "O", "O", "O", "O", "O", "Hf", "Hf", "Hf", "Hf", "Hf", "Hf", "Hf", "Hf", "O", "O", "O", "O", "O", "O", "O", "O", "Sr", "Sr", "Sr", "Sr", "O", "O", "O", "O", "O", "O", "O", "O", "Sr", "Sr", "Sr", "Sr", "O", "O", "O", "O", "O", "O", "O", "O", "Hf", "Hf", "Hf", "Hf", "Hf", "Hf", "Hf", "Hf", "O", "O", "O", "O", "O", "O", "O", "O", "Sr", "Sr", "Sr", "Sr", "O", "O", "O", "O", "O", "O", "O", "O", "Sr", "Sr", "Sr", "Sr", "Os", "Os", "Os", "Os", "Os", "Os", "Os", "Os", "Os", "Os", "Os", "Os", "Os", "Os", "Os", "Os", "Os", "Os", "Os", "Os", "Os", "Os", "Os", "Os", "Os", "Os", "Os", "Os", "Os", "Os", "Os", "Os", "Os", "Os", "Os", "Os", "Os", "Os", "Os", "Os", "Os", "Os", "Os", "Os", "Os", "Os", "Os", "Os", "Os", "Os", "Os", "Os", "Os", "Os", "Os", "Os", "Os", "Os", "Os", "Os", "Os", "Os", "Os", "Os", "Os", "Os", "Os", "Os", "Os", "Os", "Os", "Os", "Os", "Os", "Os", "Os", "Os", "Os", "Os", "Os", "Os", "Os", "Os", "Os"], "positions_angstrom": [[-6.122, 2.038, 5.5], [-14.279, 2.038, 5.5], [-4.033, 4.129, 5.71], [-12.189, 4.129, 5.71], [-4.033, 8.087, 5.711], [-12.189, 8.087, 5.711], [-1.865, 6.107, 5.634], [-10.022, 6.107, 5.634], [-6.05, 0.064, 5.914], [-14.206, 0.064, 5.914], [-2.015, 8.111, 5.94], [-10.172, 8.111, 5.94], [-2.015, 4.103, 5.939], [-10.172, 4.103, 5.939], [-6.05, 4.012, 5.914], [-14.206, 4.012, 5.914], [-2.011, 2.037, 6.118], [-10.167, 2.037, 6.118], [-8.111, 0.047, 6.132], [-16.268, 0.047, 6.132], [-8.111, 4.029, 6.132], [-16.268, 4.029, 6.132], [-6.13, 6.108, 6.062], [-14.287, 6.108, 6.062], [-4.105, 6.106, 7.646], [-12.262, 6.106, 7.646], [-16.299, 6.106, 7.68], [-8.143, 6.106, 7.68], [-5.843, 3.756, 7.849], [-13.999, 3.756, 7.849], [-5.844, 0.319, 7.849], [-14.0, 0.319, 7.849], [-2.254, 7.852, 7.866], [-10.41, 7.852, 7.866], [-2.255, 4.36, 7.866], [-10.411, 4.36, 7.866], [-8.049, 2.038, 7.774], [-16.205, 2.038, 7.774], [-3.907, 2.037, 7.86], [-12.064, 2.037, 7.86], [-1.764, 2.035, 9.518], [-9.921, 2.035, 9.518], [-8.105, 4.385, 9.659], [-16.262, 4.385, 9.659], [-8.106, 7.824, 9.66], [-16.262, 7.824, 9.66], [-5.722, 6.105, 9.631], [-13.878, 6.105, 9.631], [-1.977, 0.008, 9.923], [-10.134, 0.008, 9.923], [-6.075, 0.005, 9.916], [-14.231, 0.005, 9.916], [-6.074, 4.066, 9.916], [-14.231, 4.066, 9.916], [-1.978, 4.063, 9.923], [-10.134, 4.063, 9.923], [-6.416, 2.035, 10.115], [-14.573, 2.035, 10.115], [-4.029, 0.302, 10.154], [-12.185, 0.302, 10.154], [-4.029, 3.768, 10.154], [-12.185, 3.768, 10.154], [-2.215, 6.104, 10.237], [-10.372, 6.104, 10.237], [-0.011, 6.101, 11.796], [-8.207, 6.101, 11.774], [-4.066, 6.094, 11.901], [-12.35, 6.111, 11.799], [-1.754, 3.774, 11.933], [-9.808, 3.776, 11.917], [-1.756, 0.297, 11.93], [-9.826, 0.303, 11.923], [-6.282, 7.832, 12.017], [-14.47, 7.816, 11.918], [-6.265, 4.359, 12.023], [-14.464, 4.399, 11.916], [-3.88, 2.032, 12.027], [-12.068, 2.038, 11.998], [-8.035, 2.033, 12.11], [-16.163, 2.039, 12.077], [-5.752, 2.02, 13.81], [-13.974, 2.038, 13.586], [-4.025, 4.396, 13.87], [-12.147, 4.399, 13.638], [-4.037, 7.807, 13.852], [-12.156, 7.816, 13.663], [-1.617, 6.101, 13.742], [-9.705, 6.115, 13.744], [-6.069, 8.105, 14.046], [-14.191, 8.127, 14.014], [-6.058, 4.073, 14.052], [-14.182, 4.084, 14.008], [-1.939, -0.001, 14.025], [-10.168, -0.026, 13.996], [-1.937, 4.055, 14.044], [-10.162, 4.109, 13.986], [-2.341, 2.03, 14.115], [-10.422, 2.044, 14.174], [-8.071, 0.315, 14.272], [-16.233, 0.335, 14.227], [-8.063, 3.745, 14.266], [-16.219, 3.728, 14.215], [-6.268, 6.088, 14.581], [-14.461, 6.107, 14.369], [-3.92, 6.097, 15.967], [-12.278, 6.078, 15.977], [-0.159, 6.112, 15.954], [-8.432, 6.124, 16.015], [-5.837, 3.618, 16.275], [-13.843, 3.764, 15.951], [-5.884, 0.333, 16.269], [-13.912, 0.349, 15.956], [-2.168, 7.883, 15.999], [-10.326, 7.932, 15.99], [-2.085, 4.327, 16.02], [-10.31, 4.345, 15.966], [-8.419, 2.043, 16.023], [-15.843, 2.044, 16.071], [-3.761, 1.96, 16.061], [-12.139, 2.024, 16.054], [-1.411, 14.66, 19.127], [-1.421, 9.237, 19.123], [-3.744, 7.804, 19.148], [-1.359, 11.921, 19.085], [-3.913, 10.482, 19.174], [-6.045, 8.432, 18.145], [-8.278, 7.342, 19.139], [-3.644, 13.151, 19.15], [-5.929, 11.71, 18.149], [-7.879, 10.028, 19.11], [-10.667, 8.346, 19.082], [-12.953, 6.897, 19.144], [-6.059, 14.136, 19.028], [-8.232, 12.626, 19.145], [-10.567, 11.047, 19.109], [-12.993, 9.594, 19.158], [-15.349, 8.057, 19.129], [-10.585, 13.774, 19.133], [-12.935, 12.308, 19.123], [-15.289, 10.795, 19.158], [-15.321, 13.483, 19.121], [-0.569, 7.888, 21.224], [-0.575, 10.594, 21.214], [-2.895, 9.074, 21.264], [-0.57, 13.304, 21.21], [-2.871, 11.793, 21.25], [-5.265, 10.178, 21.309], [-7.504, 8.658, 21.288], [-2.891, 14.504, 21.259], [-5.225, 12.894, 21.274], [-7.505, 11.367, 21.302], [-9.851, 9.765, 21.21], [-12.184, 8.265, 21.242], [-5.242, 7.488, 21.249], [-7.53, 14.077, 21.228], [-9.871, 12.478, 21.26], [-12.177, 10.97, 21.22], [-14.548, 9.417, 21.264], [-9.887, 7.058, 21.246], [-12.19, 13.68, 21.225], [-14.521, 12.15, 21.249], [-14.54, 6.713, 21.241], [-1.333, 14.61, 23.447], [-1.333, 9.184, 23.447], [-3.663, 7.634, 23.447], [-1.333, 11.897, 23.447], [-3.663, 10.347, 23.447], [-5.994, 8.796, 23.447], [-8.324, 7.246, 23.447], [-3.663, 13.06, 23.447], [-5.994, 11.509, 23.447], [-8.324, 9.959, 23.447], [-10.655, 8.409, 23.447], [-12.985, 6.858, 23.447], [-5.994, 14.222, 23.447], [-8.324, 12.672, 23.447], [-10.655, 11.122, 23.447], [-12.985, 9.571, 23.447], [-15.315, 8.021, 23.447], [-10.655, 13.835, 23.447], [-12.985, 12.284, 23.447], [-15.315, 10.734, 23.447], [-15.315, 13.447, 23.447], [-0.556, 7.892, 25.602], [-0.556, 10.605, 25.602], [-2.887, 9.055, 25.602], [-0.556, 13.318, 25.602], [-2.887, 11.768, 25.602], [-5.217, 10.217, 25.602], [-7.547, 8.667, 25.602], [-2.887, 14.481, 25.602], [-5.217, 12.93, 25.602], [-7.547, 11.38, 25.602], [-9.878, 9.83, 25.602], [-12.208, 8.28, 25.602], [-5.217, 7.504, 25.602], [-7.547, 14.093, 25.602], [-9.878, 12.543, 25.602], [-12.208, 10.993, 25.602], [-14.538, 9.442, 25.602], [-9.878, 7.117, 25.602], [-12.208, 13.706, 25.602], [-14.538, 12.155, 25.602], [-14.538, 6.729, 25.602]]}, "structure_relaxed_by_DFT": {"cell_angstrom": [[0.0, 8.139, 0.0], [-16.313, 0.0, 0.0], [0.0, 0.0, 31.102]], "elements": ["O", "O", "O", "O", "O", "O", "O", "O", "Hf", "Hf", "Hf", "Hf", "Hf", "Hf", "Hf", "Hf", "O", "O", "O", "O", "O", "O", "O", "O", "Sr", "Sr", "Sr", "Sr", "O", "O", "O", "O", "O", "O", "O", "O", "Sr", "Sr", "Sr", "Sr", "O", "O", "O", "O", "O", "O", "O", "O", "Hf", "Hf", "Hf", "Hf", "Hf", "Hf", "Hf", "Hf", "O", "O", "O", "O", "O", "O", "O", "O", "Sr", "Sr", "Sr", "Sr", "O", "O", "O", "O", "O", "O", "O", "O", "Sr", "Sr", "Sr", "Sr", "O", "O", "O", "O", "O", "O", "O", "O", "Hf", "Hf", "Hf", "Hf", "Hf", "Hf", "Hf", "Hf", "O", "O", "O", "O", "O", "O", "O", "O", "Sr", "Sr", "Sr", "Sr", "O", "O", "O", "O", "O", "O", "O", "O", "Sr", "Sr", "Sr", "Sr", "Os", "Os", "Os", "Os", "Os", "Os", "Os", "Os", "Os", "Os", "Os", "Os", "Os", "Os", "Os", "Os", "Os", "Os", "Os", "Os", "Os", "Os", "Os", "Os", "Os", "Os", "Os", "Os", "Os", "Os", "Os", "Os", "Os", "Os", "Os", "Os", "Os", "Os", "Os", "Os", "Os", "Os", "Os", "Os", "Os", "Os", "Os", "Os", "Os", "Os", "Os", "Os", "Os", "Os", "Os", "Os", "Os", "Os", "Os", "Os", "Os", "Os", "Os", "Os", "Os", "Os", "Os", "Os", "Os", "Os", "Os", "Os", "Os", "Os", "Os", "Os", "Os", "Os", "Os", "Os", "Os", "Os", "Os", "Os"], "positions_angstrom": [[-6.122, 2.038, 5.5], [-14.279, 2.038, 5.5], [-4.033, 4.129, 5.71], [-12.189, 4.129, 5.71], [-4.033, 8.087, 5.711], [-12.189, 8.087, 5.711], [-1.865, 6.107, 5.634], [-10.022, 6.107, 5.634], [-6.05, 0.064, 5.914], [-14.206, 0.064, 5.914], [-2.015, 8.111, 5.94], [-10.172, 8.111, 5.94], [-2.015, 4.103, 5.939], [-10.172, 4.103, 5.939], [-6.05, 4.012, 5.914], [-14.206, 4.012, 5.914], [-2.011, 2.037, 6.118], [-10.167, 2.037, 6.118], [-8.111, 0.047, 6.132], [-16.268, 0.047, 6.132], [-8.111, 4.029, 6.132], [-16.268, 4.029, 6.132], [-6.13, 6.108, 6.062], [-14.287, 6.108, 6.062], [-4.105, 6.106, 7.646], [-12.262, 6.106, 7.646], [-16.299, 6.106, 7.68], [-8.143, 6.106, 7.68], [-5.843, 3.756, 7.849], [-13.999, 3.756, 7.849], [-5.844, 0.319, 7.849], [-14.0, 0.319, 7.849], [-2.254, 7.852, 7.866], [-10.41, 7.852, 7.866], [-2.255, 4.36, 7.866], [-10.411, 4.36, 7.866], [-8.049, 2.038, 7.774], [-16.205, 2.038, 7.774], [-3.907, 2.037, 7.86], [-12.064, 2.037, 7.86], [-1.764, 2.035, 9.518], [-9.921, 2.035, 9.518], [-8.105, 4.385, 9.659], [-16.262, 4.385, 9.659], [-8.106, 7.824, 9.66], [-16.262, 7.824, 9.66], [-5.722, 6.105, 9.631], [-13.878, 6.105, 9.631], [-1.977, 0.008, 9.923], [-10.134, 0.008, 9.923], [-6.075, 0.005, 9.916], [-14.231, 0.005, 9.916], [-6.074, 4.066, 9.916], [-14.231, 4.066, 9.916], [-1.978, 4.063, 9.923], [-10.134, 4.063, 9.923], [-6.416, 2.035, 10.115], [-14.573, 2.035, 10.115], [-4.029, 0.302, 10.154], [-12.185, 0.302, 10.154], [-4.029, 3.768, 10.154], [-12.185, 3.768, 10.154], [-2.215, 6.104, 10.237], [-10.372, 6.104, 10.237], [-0.01, 6.1, 11.783], [-8.222, 6.099, 11.755], [-4.054, 6.098, 11.891], [-12.35, 6.113, 11.786], [-1.778, 3.768, 11.934], [-9.808, 3.777, 11.92], [-1.789, 0.299, 11.93], [-9.841, 0.308, 11.927], [-6.275, 7.823, 12.021], [-14.468, 7.82, 11.912], [-6.272, 4.365, 12.026], [-14.467, 4.396, 11.91], [-3.882, 2.033, 12.014], [-12.069, 2.038, 11.979], [-8.048, 2.031, 12.085], [-16.179, 2.034, 12.046], [-5.774, 2.021, 13.844], [-13.956, 2.036, 13.603], [-4.037, 4.369, 13.897], [-12.157, 4.39, 13.619], [-4.048, 7.834, 13.896], [-12.168, 7.821, 13.674], [-1.66, 6.096, 13.711], [-9.736, 6.114, 13.719], [-6.084, 8.096, 14.027], [-14.203, 8.126, 13.989], [-6.073, 4.084, 14.032], [-14.187, 4.079, 13.983], [-1.939, -0.005, 14.011], [-10.18, -0.03, 13.986], [-1.936, 4.051, 14.028], [-10.177, 4.107, 13.976], [-2.326, 2.027, 14.106], [-10.42, 2.044, 14.158], [-8.08, 0.294, 14.244], [-16.241, 0.337, 14.151], [-8.073, 3.774, 14.273], [-16.223, 3.731, 14.168], [-6.262, 6.091, 14.601], [-14.477, 6.105, 14.309], [-3.886, 6.09, 15.925], [-12.304, 6.074, 15.926], [-0.118, 6.092, 15.906], [-8.458, 6.1, 15.968], [-5.873, 3.58, 16.326], [-13.87, 3.796, 15.941], [-5.947, 0.407, 16.337], [-13.991, 0.337, 15.948], [-2.108, 7.87, 15.994], [-10.33, 7.936, 15.989], [-2.051, 4.323, 16.012], [-10.353, 4.367, 15.958], [-8.397, 2.014, 15.968], [-15.899, 2.026, 15.998], [-3.82, 1.961, 15.966], [-12.183, 2.018, 15.977], [-1.403, 14.636, 19.095], [-1.415, 9.187, 19.094], [-3.72, 7.747, 19.096], [-1.366, 11.91, 19.054], [-3.861, 10.426, 19.11], [-6.085, 8.465, 18.204], [-8.272, 7.298, 19.104], [-3.666, 13.092, 19.097], [-5.945, 11.728, 18.187], [-8.001, 10.031, 19.083], [-10.658, 8.349, 19.038], [-12.964, 6.875, 19.112], [-6.063, 14.153, 19.004], [-8.24, 12.656, 19.118], [-10.594, 11.073, 19.082], [-12.992, 9.578, 19.117], [-15.324, 8.028, 19.086], [-10.617, 13.771, 19.091], [-12.97, 12.283, 19.08], [-15.311, 10.758, 19.121], [-15.328, 13.452, 19.102], [-0.564, 7.884, 21.188], [-0.572, 10.592, 21.177], [-2.916, 9.054, 21.2], [-0.57, 13.301, 21.182], [-2.901, 11.767, 21.205], [-5.249, 10.201, 21.277], [-7.5, 8.66, 21.241], [-2.899, 14.485, 21.192], [-5.212, 12.911, 21.232], [-7.503, 11.358, 21.257], [-9.855, 9.779, 21.162], [-12.192, 8.26, 21.197], [-5.232, 7.5, 21.208], [-7.526, 14.077, 21.196], [-9.87, 12.48, 21.204], [-12.182, 10.97, 21.177], [-14.546, 9.418, 21.213], [-9.882, 7.064, 21.194], [-12.188, 13.684, 21.188], [-14.535, 12.133, 21.209], [-14.539, 6.709, 21.202], [-1.336, 14.616, 23.358], [-1.336, 9.19, 23.358], [-3.666, 7.639, 23.358], [-1.336, 11.903, 23.358], [-3.666, 10.352, 23.358], [-5.997, 8.802, 23.358], [-8.327, 7.252, 23.358], [-3.666, 13.065, 23.358], [-5.997, 11.515, 23.358], [-8.327, 9.965, 23.358], [-10.658, 8.414, 23.358], [-12.988, 6.864, 23.358], [-5.997, 14.228, 23.358], [-8.327, 12.678, 23.358], [-10.658, 11.127, 23.358], [-12.988, 9.577, 23.358], [-15.318, 8.027, 23.358], [-10.658, 13.84, 23.358], [-12.988, 12.29, 23.358], [-15.318, 10.74, 23.358], [-15.318, 13.453, 23.358], [-0.559, 7.898, 25.513], [-0.559, 10.611, 25.513], [-2.89, 9.06, 25.513], [-0.559, 13.324, 25.513], [-2.89, 11.774, 25.513], [-5.22, 10.223, 25.513], [-7.55, 8.673, 25.513], [-2.89, 14.487, 25.513], [-5.22, 12.936, 25.513], [-7.55, 11.386, 25.513], [-9.881, 9.836, 25.513], [-12.211, 8.285, 25.513], [-5.22, 7.51, 25.513], [-7.55, 14.099, 25.513], [-9.881, 12.549, 25.513], [-12.211, 10.998, 25.513], [-14.541, 9.448, 25.513], [-9.881, 7.122, 25.513], [-12.211, 13.711, 25.513], [-14.541, 12.161, 25.513], [-14.541, 6.735, 25.513]]}, "notes_on_the_results": {"warnings": ["The ceramic's top, from which the height is taken, is at its highest O, and 0.31 Å above the bare face's. Of the atoms in its outer 1 Å, 2 of 8 O have risen by 0.29 to 0.31 Å and 3 of 8 Sr have risen by 0.12 to 0.13 Å. The rest have kept their heights within 0.1 Å."]}, "run_times": ["search of a film's placings with PET-MAD (204 atoms): 192 s on 16 vCPUs (AMD EPYC).", "r²SCAN+rVV10 relaxation of a slab, 5 runs (84 to 204 atoms): 67 to 2,710 s each on 16 vCPUs (AMD EPYC, Intel Xeon).", "r²SCAN+rVV10 levels of a slab (204 atoms): 507 s on 16 vCPUs (Intel Xeon)."]}